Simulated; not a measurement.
{"formula": "AgGaGeTe4", "space_group": "I-4", "property": "band gap", "method": {"name": "HSE06, without phonons or spin–orbit coupling, but for the values that name the coupling", "program": "dft", "known_error": "In our tests on 80 compounds of Cu or Ag, HSE06 missed the measured gap by 0.35 eV on average, and was usually too narrow."}, "notes": ["The change that spin–orbit coupling makes to the gap is from HSE06 made self-consistent with it.", "Coordinates of k are in the reciprocal axes of the conventional cell."], "values": {"band_gap_eV": 1.15, "gap_type": "indirect", "valence_top_at": "Γ", "conduction_bottom_at": "zone-boundary point k = (0, 0, 1)", "least_direct_gap_eV": 1.58, "least_direct_gap_at": "Γ", "band_gap_with_spin_orbit_eV": 0.87, "least_direct_gap_with_spin_orbit_eV": 1.26}, "structure": {"cell": {"a": 6.094, "c": 11.597}, "sites": [["Ag", "2a", 0, 0, 0], ["Ga", "2c", 0, 0.5, 0.25], ["Ge", "2b", 0, 0, 0.5], ["Te", "8g", 0.2214, 0.2551, 0.6379]], "relaxed_in": "r²SCAN+rVV10", "starting_structure": "a calculated one, made by putting other elements into a structure from the Materials Project or the Crystallography Open Database and relaxing it with the learned potential PET-OMat"}, "ground_state": {"method": "r²SCAN+rVV10", "program": "dft", "energy_above_hull_meV_per_atom": 0, "band_gap_eV": 0.73, "band_gap_with_spin_orbit_eV": 0.5, "magnetic_order": "none"}, "run_times": {"this_property": ["HSE06 single point with band energies (7 atoms, 75 k-points, bands at 3 k-points): 39 s on 16 vCPUs (AMD EPYC).", "HSE06 single point (7 atoms, 75 k-points): 45 s on 16 vCPUs (AMD EPYC).", "HSE06 single point (7 atoms, 16 k-points): 10 s on 16 vCPUs (AMD EPYC).", "HSE06+SOC single point (7 atoms, 16 k-points): 47 s on 16 vCPUs (AMD EPYC).", "Together these used 38 vCPU-minutes."]}}